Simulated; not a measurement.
{"formula": "Bi3Te4O10Cl5", "space_group": "C2/m", "property": "refractive index and optical absorption", "method": {"name": "r²SCAN+rVV10 by independent particles, moved to HSE06's gap, without excitons, local fields, phonons or spin–orbit coupling", "program": "dft", "known_error": "In our tests on 54 crystals with direct gaps over 1.2 eV, it missed the refractive index measured below the gap by 3% on average, while Abbe numbers were about a quarter too high, and absorption near the edge was often only half the measured."}, "notes": ["Local fields would lower the index and the absorption most for light polarised perpendicular to its layers. In our tests on four layered semiconductors, that index less the one within the layers was 0.2 to 0.6 too high, so a large birefringence may be half the real one, and a small one many times too small or of the wrong sign. If p, d or f levels of Bi and Te form a band edge, spin–orbit coupling mixes them, which can brighten a weak or forbidden transition, though not one that parity forbids, and can shrink the spread between polarisations.", "The onsets share the error of HSE06's gap. In our tests on 56 compounds of Tl, Pb or Bi, HSE06 without spin–orbit coupling missed the measured gap by 0.5 eV on average, and was usually too wide.", "Coordinates of k are in the reciprocal axes of the conventional cell.", "The remaining notes are on the crystal's structure and ground state.", "Without spin–orbit coupling, the gap in r²SCAN+rVV10 of a compound of Pb, Bi or Po can be far wider than the real one, as it is in PbTe and Bi₂Te₃.", "With spin–orbit coupling a gap in r²SCAN+rVV10 is usually too narrow, so it needn't be nearer the real one than the gap without."], "caution": "Some of these results are doubtful; see the notes after them.", "values": {"refractive_index_at_long_wavelengths": 2.23, "electronic_permittivity": 4.99, "refractive_index_at_589_nm": 2.33, "refractive_index_at_589_nm_by_polarisation": {"at 45° from c": 2.22, "at 37° from a": 2.38, "along b": 2.38}, "birefringence_at_long_wavelengths": 0.143, "birefringence_at_589_nm": 0.166, "abbe_number": 18, "onset_of_direct_absorption_at_1_per_μm_eV": 3.91, "onset_above_band_gap_eV": 0.41, "onset_of_direct_absorption_at_10_per_μm_eV": 4.2, "direct_absorption_at_589_nm_per_μm": 0, "efficiency_of_an_ideal_solar_cell_0.5_μm_thick_by_direct_absorption_percent": 0.2}, "structure": {"cell": {"a": 15.31, "b": 4.046, "c": 13.225, "beta": 97.77}, "sites": [["Bi", "2a", 0, 0, 0], ["Bi", "4i", 0.2152, 0, 0.8071], ["Te", "4i", 0.1613, 0, 0.5046], ["Te", "4i", 0.4753, 0, 0.2307], ["Cl", "2d", 0, 0.5, 0.5], ["Cl", "4i", 0.1569, 0, 0.2748], ["Cl", "4i", 0.176, 0, 0.0248], ["O", "4i", 0.0569, 0, 0.8021], ["O", "4i", 0.1644, 0, 0.6435], ["O", "4i", 0.2922, 0, 0.5001], ["O", "4i", 0.3492, 0, 0.1994], ["O", "4i", 0.49, 0, 0.8996]], "relaxed_in": "r²SCAN+rVV10", "starting_structure": "a measured one from the Crystallography Open Database"}, "ground_state": {"method": "r²SCAN+rVV10", "program": "dft", "energy_above_hull_meV_per_atom": 10, "magnetic_order": "none"}, "notes_on_the_results": {"notes": ["Every transition is moved up by 0.60 eV, which makes the least direct gap 3.66 eV, as in HSE06. The band gap in HSE06 is 3.50 eV, and without phonons nothing is absorbed between the two.", "The transition across r²SCAN+rVV10's least direct gap, at a point near k = (1, 0.3, 0), is weak: its Kane energy 2|p|²/m is 0.08 eV, as a mean over polarisations. The first transition at that point whose mean Kane energy is 1 eV or more lies 0.36 eV higher.", "Some polarisation reaches 1 per μm at 3.90 eV, and at 4.18 eV all of them do, a spread of 0.28 eV. The first polarisation lies along b and the last at 33° from c, 90° apart.", "Up to 11 eV, the mean ε₂, smoothed, has a peak of 9.3 at 5.9 eV.", "Spin–orbit coupling, which is left out, narrows the least direct gap by 0.20 eV, and may move the onsets by as much."]}, "run_times": {"this_property": ["HSE06 single point with band energies (22 atoms, 24 k-points, bands at 5 k-points): 54 s on 16 vCPUs (AMD EPYC).", "r²SCAN+rVV10 single point with independent-particle optics, 2 runs (22 atoms, 60 k-points): 27 s (1 k-point for the optics, 39 empty bands) and 3.8 min (80 empty bands) on 16 vCPUs (AMD EPYC).", "Together these used 82 vCPU-minutes."]}}